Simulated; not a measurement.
{"material": "amorphous Zn₄₆In₂₀Ga₁₇Si₁₇ oxide", "nominal_atomic_percent": {"Ga": 7.22, "In": 8.49, "O": 57.54, "Si": 7.22, "Zn": 19.53}, "how_its_cells_were_made": "The learned potential PET-MAD-S 1.6 cooled 6 melts of about 102 atoms (starting temperature 2900 to 3500 K) at 63 to 77 K/ps, with its pressure corrected to DFT's, to 45% of their starting temperature, and then to 300 K in a few ps. VASP, in r²SCAN+rVV10 without spin, then relaxed each glass's atoms and volume at 0 K. Springs kept the hot anions from pairing. So fast a quench leaves more disorder than a real glass has, and the composition may really crystallise or unmix.", "cells": 6, "density": {"method": "The volume that VASP's r²SCAN+rVV10 gave after the learned potential's quench.", "known_error": "It was 4% from the measured density (root mean square) in 45 oxide glasses and dense films.", "g_per_cm3": 5.12}, "thermal_conductivity": {"method": "Calculated by the harmonic theory of Allen and Feldman, in r²SCAN+rVV10 without spin, by our plane-wave PAW DFT code. That relaxed each cell's atoms again at its volume, to 0.003 eV/Å, and found its force constants by perturbation theory, at 500 eV and Γ. They were interpolated to 4×4×4 wavevectors, with the long-ranged forces of the Born charges. A mode's diffusivity sums its couplings to the others by the heat flux, and we gave that sum's delta function a Gaussian's standard deviation of 1 to 1.1 meV, which is four spacings of the lower half of the modes. The modes have Bose–Einstein statistics, and the structure is frozen at every temperature. Anharmonicity, the long free paths of sound waves, any electrons' heat and a film's interfaces are left out.", "known_error": "It usually reads low, and it failed its check on films. For about 55 bulk oxide glasses at room temperature, it gave a median 0.8 of the measured value, and 0.65 to 1.1 for eight in ten. About a quarter of those were measured as diffusivities, which we multiplied by our own heat capacities. For 19 oxide and nitride films the median was 0.8 too, but that range was 0.5 to 1.6, and it predicted the changes between one laboratory's films no better than assuming none. In–Zn and In–Ga–Zn oxides read 0.45 to 0.75, and no oxide of Hf or Zr could be checked. Other temperatures are nearly unchecked, and the cold values can be much lower still, as Si₃N₄'s was at 100 K.", "numerical_tests": "In tests on three to fourteen oxide cells each, other k-points, a higher cutoff or HSE06 moved the value at 300 K by under 2%. Twice the atoms moved Al₂O₃'s by 2%, and SiO₂'s by −1 ± 8%. VASP's force constants, with our own sum, agreed within 3% in two cells.", "at_300_k_w_per_m_k": 0.67, "its_standard_error_over_the_cells": 0.02, "by_cell_at_300_k_w_per_m_k": {"1": 0.658, "2": 0.658, "3": 0.611, "4": 0.696, "5": 0.63, "6": 0.764}, "thermal_diffusivity_at_300_k_mm2_per_s": 0.273, "by_temperature_w_per_m_k": {"100 K": 0.41, "150 K": 0.519, "200 K": 0.589, "250 K": 0.637, "300 K": 0.67, "400 K": 0.71, "500 K": 0.733, "600 K": 0.747}}, "minimum_thermal_conductivity": {"method": "Cahill and Pohl's formula, for comparison, with the speeds of sound from Voigt's averages of VASP's r²SCAN+rVV10 elastic constants. For those a learned potential proposed how the ions follow a strain.", "known_error": "For about 75 oxides and nitrides, the value at 300 K was a median 1.0 times the measured one, and 0.7 to 1.6 for eight in ten. Such cells' Young's moduli average about a fifth under the measured ones, so the speeds are probably a tenth low.", "longitudinal_and_transverse_speeds_km_per_s": [4.93, 2.55], "at_300_k_w_per_m_k": 0.93, "at_high_temperature_w_per_m_k": 1.0}, "thermodynamics": {"method": "Our harmonic sums over the same r²SCAN+rVV10 modes of our DFT code, at constant volume.", "known_error": "They weren't checked against measurements. They leave out anharmonicity, expansion, the glass transition and the configurational entropy.", "heat_capacity_j_per_g_k": {"100 K": 0.217, "150 K": 0.31, "200 K": 0.383, "250 K": 0.437, "300 K": 0.479, "400 K": 0.534, "500 K": 0.566, "600 K": 0.587}, "vibrational_entropy_at_300_k_j_per_k_and_mole_of_atoms": 20.8, "zero_point_energy_mev_per_atom": 70.3}, "vibrations": {"method": "Our sums over the same harmonic r²SCAN+rVV10 modes and Allen–Feldman diffusivities of our DFT code, with the cells pooled. A participation ratio is 1 where all atoms share a mode's energy equally.", "known_error": "They weren't checked against measurements. In four cells of various glasses, VASP's wavenumbers agreed within about 5 cm⁻¹ (root mean square). So small a cell describes the lowest band poorly, and overstates a localised mode's participation ratio.", "columns": ["per cent of the modes", "their mean diffusivity in mm²/s", "per cent of the conductivity at 300 K", "their mean participation ratio at Γ", "per cent of the infrared intensity at Γ, by the Born charges of every cell"], "by_wavenumber_per_cm": {"0 to 100": [10.9, 0.502, 26.6, 0.26, 1.3], "100 to 200": [21.5, 0.366, 37.1, 0.35, 5.7], "200 to 300": [15.0, 0.238, 15.7, 0.38, 9.3], "300 to 400": [11.6, 0.153, 7.0, 0.27, 11.7], "400 to 500": [10.7, 0.151, 5.4, 0.21, 17.0], "500 to 600": [11.1, 0.167, 5.3, 0.22, 15.4], "600 to 700": [7.6, 0.104, 1.9, 0.1, 9.3], "700 to 800": [2.7, 0.052, 0.3, 0.05, 3.6], "800 to 900": [3.6, 0.061, 0.3, 0.06, 9.4], "900 to 1000": [3.9, 0.104, 0.4, 0.08, 12.6], "1000 to 1100": [1.4, 0.079, 0.1, 0.04, 4.6], "1100 to 1200": [0.1, 0.033, 0.0, 0.02, 0.2]}}, "dielectric_response": {"method": "Perturbation theory in r²SCAN+rVV10 by our DFT code, on a shifted 2×2×2 mesh, with the ions' part from the harmonic modes at Γ. One soft mode can dominate that part in a cell, so these are medians over every cell.", "known_error": "These weren't themselves checked against measurements. In 356 oxide cells both constants were a median 2% above those of a method in VASP, whose static constant erred by about 25% against measured oxides. That one was 1.6 to 1.8 times too high for five of nine films with much La or Zr, and only 0.4 to 0.6 of the four highest measured constants, those of Nb₂O₅, SrTa₂O₆, LaLuO₃ and a bismuth borate.", "electronic_dielectric_constant": 3.6, "static_dielectric_constant": 11.3, "mean_born_charges_e": {"Ga": 2.83, "In": 3.18, "O": -1.94, "Si": 3.16, "Zn": 2.11}}, "run_times": ["r²SCAN+rVV10 relaxation, perturbation theory with a field and Allen–Feldman sums in our DFT code, 6 runs (99 to 104 atoms): 596 to 797 s each on 16 vCPUs (AMD EPYC)."]}